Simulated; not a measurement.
{"formula": "Nd3Ni13B2", "space_group": "P6/mmm", "property": "plasma frequency and Fermi velocity", "method": {"name": "r²SCAN", "program": "Our DFT code and BoltzTraP2 26.3.1", "known_error": "In our tests on 28 metals, its plasma frequencies missed the measured ones by 13% in the median and were mostly too high, most of all in the magnets Fe and FeSn, at 1.7 and 2.6 times the measured."}, "notes": ["BoltzTraP2 interpolated the bands from 5070 irreducible k-points. The sums over the Fermi surface are at 300 K, without spin–orbit coupling. The plasma frequency is Drude's, unscreened. All electrons are taken to have one mean free path λ, which isn't calculated. Correlations that make electrons heavier are left out.", "These are the figures of the magnetic order that is given, and can change much with that order.", "The remaining notes are on the crystal's structure and ground state.", "Nd is calculated as trivalent, with its 4f electrons held in the core, so their moment and levels are left out. Its PAW file is pslibrary's, regenerated with an added f projector that was set by agreement with VASP."], "caution": "The crystal's structure or ground state is in some doubt; see the notes after the results.", "structure": {"cell": {"a": 4.995, "c": 10.829}, "sites": [["Nd", "1a", 0, 0, 0], ["Nd", "2e", 0, 0, 0.3276], ["Ni", "3g", 0.5, 0, 0.5], ["Ni", "4h", "1/3", "2/3", 0.3196], ["Ni", "6i", 0.5, 0, 0.1329], ["B", "2c", "1/3", "2/3", 0]], "relaxed_in": "r²SCAN", "starting_structure": "a measured one from the Crystallography Open Database"}, "values": {"plasma_frequency_eV": 2.43, "rms_fermi_velocity_1e5_m_per_s": 2.42, "resistivity_times_mean_free_path_1e-16_ohm_m2": 21.9, "lowest_plasma_frequency_eV": 2.34, "highest_plasma_frequency_eV": 2.48, "resistivity_times_mean_free_path_along_best_axis_1e-16_ohm_m2": 21.1, "resistivity_times_mean_free_path_along_worst_axis_1e-16_ohm_m2": 23.7}, "ground_state": {"method": "r²SCAN", "program": "our DFT code", "energy_above_hull_meV_per_atom": 3, "magnetic_order_without_4f_moments": "antiferromagnetic", "kind_of_order_is_decided_in_this_method": false}, "notes_on_the_results": {"notes": ["The plasma frequency is 2.48 eV in the ab plane and 2.34 along c, with a root mean square of 2.43. On their own k-mesh, these sums have 0.50 states per eV and atom at the Fermi level.", "The resistivity times λ is 21.1 × 10⁻¹⁶ Ω m² in the ab plane and 23.7 along c, with a harmonic mean of 21.9.", "The remaining notes are on the crystal's structure and ground state.", "The magnetic order is undecided, since the lowest states are too close to rank with confidence. DFT often gives a metal weak moments, outside its 4f shells, that the real one lacks, so this one's may not be real. In the real crystal, ordered 4f spins can induce such weak moments, and set their order."]}, "run_times": {"this_property": ["Our DFT code, r²SCAN single point with band energies, 73 runs (36 atoms, 300 k-points, spin-polarised): from 58 s (bands at 28 k-points) to 3.0 min (bands at 154 k-points) on 16 vCPUs (AMD EPYC), summing to 2.8 h.", "BoltzTraP2, band interpolation and Boltzmann transport, 6 runs (36 atoms, 44 bands): from 5 s (28 irreducible k-points) to 53 s (1,827 irreducible k-points) on 4 vCPUs (AMD EPYC), summing to 93 s.", "BoltzTraP2, band interpolation and Boltzmann transport (36 atoms, 44 bands, 5,070 irreducible k-points): 3.7 min on 32 vCPUs (AMD EPYC).", "Together these used 46 vCPU-hours."]}}